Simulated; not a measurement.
{"formula": "Ba4PdBi2Sb2", "space_group": "C2/m", "property": "band gap", "method": {"name": "HSE06, without phonons or spin–orbit coupling, but for the values that name the coupling", "program": "dft", "known_error": "In our tests on nine compounds of Pd, Pt or Ir without moments, none an oxide, fluoride or chloride, HSE06 missed the measured gap by 0.3 eV on average, either way."}, "notes": ["The change that spin–orbit coupling makes to the gap is from HSE06 made self-consistent with it.", "Coordinates of k are in the reciprocal axes of the conventional cell.", "The remaining notes are on the crystal's structure and ground state.", "The ground state's two gaps alone don't show whether spin–orbit coupling has inverted the bands."], "caution": "Some of these results are doubtful; see the notes after them.", "structure": {"cell": {"a": 10.519, "b": 9.489, "c": 6.739, "beta": 91.26}, "sites": [["Ba", "8j", 0.1366, 0.2536, 0.7495], ["Pd", "2a", 0, 0, 0], ["Bi", "4i", 0.3918, 0, 0.8373], ["Sb", "4i", 0.1059, 0, 0.3576]], "relaxed_in": "r²SCAN+rVV10", "starting_structure": "a calculated one from the Alexandria database"}, "values": {"band_gap_eV": 0.46, "gap_type": "indirect", "valence_top_at": "Γ", "conduction_bottom_at": "zone-boundary point k = (1, 0, −0.5)", "least_direct_gap_eV": 0.81, "least_direct_gap_at": "Γ", "band_gap_with_spin_orbit_eV": 0.3, "least_direct_gap_with_spin_orbit_eV": 0.63}, "ground_state": {"method": "r²SCAN+rVV10", "program": "dft", "energy_above_hull_meV_per_atom": 100, "band_gap_eV": 0.2, "band_gap_with_spin_orbit_eV": 0.07, "magnetic_order": "none"}, "notes_on_the_results": {"notes": ["In so narrow a gap the coupling may have inverted the bands, which this calculation doesn't check."]}, "run_times": {"this_property": ["HSE06 single point with band energies, 6 runs (9 atoms): from 21 s (18 k-points, bands at 5 k-points) to 53 s (54 k-points, bands at 9 k-points) on 16 vCPUs (Intel Xeon), summing to 3.5 min.", "HSE06+SOC single point with band energies, 2 runs (9 atoms, 3×3×3 k-mesh): 2.0 min (bands at 1 k-point) and 2.8 min (bands at 5 k-points) on 32 vCPUs (Intel Xeon).", "Together these used 3.5 vCPU-hours."]}}